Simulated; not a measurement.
{"formula": "YAgSn", "space_group": "P6_3mc", "property": "surface energy and work function", "of": {"face": "(1 0 -1 0)", "termination": "AgSn, with 2 Y at 1.36 Å beneath it as cut"}, "method": {"name": "r²SCAN on a slab", "program": "dft", "known_error": "In our r²SCAN tests, work functions were 0.2 eV too low on average and up to 0.7 (37 faces of 16 crystals), and five elements' mean surface energies within 21% of measurement; compounds' are untested."}, "notes": ["The surface stress is rough: in our test on one face of a metal, it went from 0.8 to 1.9 N/m with the mesh and the thickness.", "The slab is bare and stoichiometric. A learned potential (PET-OMat) chose its cut and starting positions, from which r²SCAN relaxed it. A reconstruction may have been missed, and no other thickness was tried.", "The values leave out spin–orbit coupling."], "caution": "The crystal's structure or ground state is in some doubt; see the notes after the results.", "values": {"surface_energy_J_per_m2": 1.37, "work_function_eV": 4.53, "tensile_surface_stress_averaged_over_directions_N_per_m": 1.2, "outer_atoms_move_out_from_slab_middle_A": {"Ag": -0.03, "Sn": 0.04}}, "structure": {"cell": {"a": 4.705, "c": 7.447}, "sites": [["Y", "2a", 0, 0, 0], ["Ag", "2b", "1/3", "2/3", 0.1854], ["Sn", "2b", "1/3", "2/3", 0.7806]], "relaxed_in": "r²SCAN", "starting_structure": "a calculated one from the Materials Project", "slab": {"atoms": 24, "thickness_A": 16.3, "surface_cell": {"a": 4.71, "b": 7.45, "gamma": 90.0}}}, "ground_state": {"method": "r²SCAN", "program": "dft", "energy_above_hull_meV_per_atom": 0, "magnetic_order": "none"}, "notes_on_the_results": {"notes": ["The cut breaks 11.4 Ag–Sn (2.81 Å), 11.4 Y–Ag (3.05 to 3.59 Å) and 11.4 Y–Sn (3.17 to 3.43 Å) bonds per nm², for the two new faces together.", "Another cut of this face gives 1.43 J/m².", "The remaining notes are on the crystal's structure and ground state.", "Learned potentials relaxed some other structures of this formula and put them higher, and DFT didn't calculate them, so one may still be lower."]}, "run_times": {"this_property": ["The learned potential PET-OMat, first guess at the structure, which DFT may not use (6 atoms): 9 s on 4 vCPUs (AMD EPYC).", "The learned potential PET-OMat, screening and relaxations of candidate slabs, 3 runs (at most 112 atoms): from 28 s (1 face) to 2.4 min (12 faces) on 16 vCPUs (AMD EPYC), summing to 3.4 min.", "r²SCAN relaxation in a fixed cell, 6 runs (cell with vacuum): from 18 s (12 atoms, 64 k-points, 5 steps) to 5.3 min (60 atoms, 16 k-points, 6 steps) on 16 vCPUs (Intel Xeon), summing to 11 min.", "r²SCAN single point, 7 runs: from 32 s (12 atoms, 756 k-points) to 3.4 min (60 atoms, 30 k-points, cell with vacuum) on 16 vCPUs, summing to 9.1 min.", "r²SCAN single point, 4 runs: from 25 s (6 atoms, 1,296 k-points) to 1.8 min (6 atoms, 1,536 k-points) on 4 vCPUs (Intel Xeon), summing to 4.8 min.", "Together these used 6.6 vCPU-hours.", "These runs were for 6 cuts of its faces together."]}}